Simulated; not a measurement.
{"formula": "In6ReO12", "space_group": "R-3", "property": "orbital make-up of the electronic states", "method": {"name": "r²SCAN, with Löwdin's projections of the states", "program": "our DFT code", "known_error": "In our tests on 61 crystals, our DFT code and VASP agreed within 0.05 eV on a centre and 1 point on a share nine times in ten, but another choice of orbitals often changes a share by 10 to 60% of itself, and typically moves a centre by 0.1 eV, or by 0.3 for an early metal's d and 0.7 for a metal's p."}, "notes": ["Our DFT code projects the states on free atoms' orbitals, made orthogonal by Löwdin's method, and our own script averages over energy, so counts and shares are approximate.", "A shell's centre is the mean energy of the middle 80% of its filled states, over all its element's atoms, and its marks are the means around their 10% and 90% points. Its count includes its share of the bonds, so a formally empty shell has one too.", "What a shell has below the lowest energy that is counted, as in the 2s bands of N, O and F, is left out, so its count can be short.", "Energies are from the valence-band top, and states are counted down to −12 eV, or −17 for In 5s. A shell may have gaps between its marks, so its centre is a mean and needn't be a level. Weight in a distant band can pull a mark far out, and the centre too.", "The shares of the highest filled and the lowest empty state are means over any states that are degenerate with them. Those within 0.3 eV can differ, since a flatter band nearby can outweigh that state.", "The rest of the states lies in shells that aren't named, such as most elements' outer s, or in no orbital, as between the atoms. Most metals' empty p shells aren't projected on, so their neighbours' counts and shares take in part of that weight.", "These states are calculated without spin–orbit coupling, which would split In 5p and Re 5d.", "The remaining notes are on the crystal's structure and ground state.", "The magnetic orders were compared without spin–orbit coupling, which is strong on Re, and can change which is lowest.", "r²SCAN can choose the wrong magnetic order, or give one to a crystal that really has none."], "caution": "The crystal's structure or ground state is in some doubt; see the notes after the results.", "structure": {"cell": {"a": 9.528, "c": 8.928}, "sites": [["In", "18f", 0.0329, 0.2482, 0.645], ["Re", "3a", 0, 0, 0], ["O", "18f", 0.0155, 0.177, 0.8838], ["O", "18f", 0.0198, 0.2185, 0.3943]], "relaxed_in": "r²SCAN", "starting_structure": "a calculated one from the Materials Project"}, "values": {"filled_shells": {"In 5s": {"electrons_per_atom": 0.5, "centre_eV": -6.67, "lower_mark_eV": -7.8, "upper_mark_eV": -4.4}, "In 5p": {"electrons_per_atom": 0.7, "centre_eV": -4.96, "lower_mark_eV": -6.9, "upper_mark_eV": -3.2}, "Re 5d": {"electrons_per_atom": 4.0, "centre_eV": -5.82, "lower_mark_eV": -7.7, "upper_mark_eV": -1.0}, "O 2p": {"electrons_per_atom": 4.9, "centre_eV": -4.16, "lower_mark_eV": -6.9, "upper_mark_eV": -2.4}}, "shares_within_0.3_eV_of_the_valence_band_top_percent": {"Re 5d": 51, "O 2p": 38, "In 5s": 4, "In 5p": 4, "the rest": 3}, "shares_within_0.3_eV_of_the_conduction_band_bottom_percent": {"Re 5d": 55, "O 2p": 32, "In 5p": 5, "In 5s": 4, "the rest": 3}, "shares_of_the_highest_filled_state_percent": {"Re 5d": 48, "O 2p": 40, "In 5s": 6, "In 5p": 2, "the rest": 3}, "shares_of_the_lowest_empty_state_percent": {"Re 5d": 57, "O 2p": 28, "In 5p": 7, "In 5s": 4, "the rest": 3}}, "ground_state": {"method": "r²SCAN", "program": "our DFT code", "energy_above_hull_meV_per_atom": 43, "magnetic_order": "antiferromagnetic"}, "notes_on_the_results": {"notes": ["The remaining notes are on the crystal's structure and ground state.", "Without a U, the gap in r²SCAN of a compound with moments on an open d shell can be several times too narrow."]}, "run_times": {"this_property": ["Our DFT code, r²SCAN single point with density of states (38 atoms, 4×4×4 k-mesh, 8×8×8 k-mesh for the density of states, spin-polarised): 85 s on 16 vCPUs (AMD EPYC)."]}}